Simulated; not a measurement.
{"formula": "Sc4Sb3Se", "space_group": "Pmm2", "property": "relaxed structure and formation energy", "method": {"name": "r²SCAN", "program": "dft", "known_error": "On compounds other than oxides and halides in our tests, it missed measured formation enthalpies by 0.06 eV per atom and volumes by 1.6% on average. Its competing phases and elements may have used any of our builds. Put on one zero, their energies agreed within 0.13 meV per atom in nine of ten, but about one magnetic run in fifty ended in another state."}, "notes": ["A learned potential took the relaxation's first steps, and DFT finished it. No distortion of lower symmetry was looked for, except any that an order of spins or orbitals brings, so the crystal may be unstable against one.", "The values with spin–orbit coupling rest on a further run, with no atom moved. All the others leave it out.", "The hull is built from a list of measured and predicted phases of these elements, in the same method. Most of those were relaxed by a learned potential and then loosely by DFT, which in a few left the potential's cell as it was.", "In our tests the cohesive energies of 22 transition metals missed by 0.4 eV per atom on average, and a compound carries its elements' errors in proportion.", "The states at the Fermi level are averaged over about 0.1 eV.", "A label such as Sc1 counts that element's sites, in the structure's order.", "The formation energy is relative to hcp Sc (ferromagnetic in r²SCAN, unlike the real metal; the moments lower that metal by about 40 meV per Sc atom), rhombohedral Sb and trigonal Se."], "structure": {"cell": {"a": 4.092, "b": 6.818, "c": 7.097}, "sites": [["Sc", "2g", 0, 0.2536, 0], ["Sc", "2h", 0.5, 0.2522, 0.4901], ["Sb", "1a", 0, 0, 0.3282], ["Sb", "1b", 0, 0.5, 0.663], ["Sb", "1c", 0.5, 0, 0.8292], ["Se", "1d", 0.5, 0.5, 0.1628]], "relaxed_in": "r²SCAN", "before_relaxation": {"source": "a calculated one from the Open Quantum Materials Database", "space_group": "Pmm2", "cell": {"a": 4.045, "b": 6.83, "c": 7.038}, "sites": [["Sc", "2g", 0, 0.2555, 0], ["Sc", "2h", 0.5, 0.253, 0.4875], ["Sb", "1a", 0, 0, 0.3265], ["Sb", "1b", 0, 0.5, 0.6623], ["Sb", "1c", 0.5, 0, 0.8271], ["Se", "1d", 0.5, 0.5, 0.1613]]}}, "values": {"formation_energy_eV_per_atom": -1.284, "energy_above_hull_meV_per_atom": 23, "cohesive_energy_eV_per_atom": 4.57, "band_gap_eV": 0.0, "states_at_fermi_level_per_eV_per_atom": 0.39, "unenhanced_sommerfeld_coefficient_mJ_per_K2_per_mol_of_atoms": 0.91, "density_g_per_cm3": 5.23, "volume_Å3_per_atom": 24.75, "magnetic_order": "none", "formation_energy_with_spin_orbit_eV_per_atom": -1.285, "band_gap_with_spin_orbit_eV": 0.0, "states_at_fermi_level_with_spin_orbit_per_eV_per_atom": 0.39, "dimensions_of_bonding": 3, "is_polar": true, "nearest_neighbours_Å": {"Sc–Se": 2.87, "Sc–Sb": 2.9}, "neighbours": {"Sc1": "2 Se at 2.89 Å, 4 Sb (1 at 2.90, 1 at 2.92 and 2 at 2.94 Å) and 2 Sc at 3.36 and 3.46 Å", "Sc2": "1 Se at 2.87 Å, 5 Sb (2 at 2.91, 2 at 2.92 and 1 at 2.96 Å) and 2 Sc at 3.38 and 3.44 Å", "Sb1": "6 Sc (2 at 2.90 and 4 at 2.91 Å) [trigonal prism]", "Sb2": "6 Sc at 2.92 Å [trigonal prism]", "Sb3": "6 Sc (4 at 2.94 and 2 at 2.96 Å) [trigonal prism]", "Se": "6 Sc (2 at 2.87 and 4 at 2.89 Å) [SeSc₆ trigonal prism]"}, "lowest_mixture_of_other_formulas": [{"formula": "ScSb", "space_group": "Fm-3m", "share_of_atoms": 0.5, "formation_energy_eV_per_atom": -1.121, "structure_is_from": "the Materials Project"}, {"formula": "Sc2SbSe", "space_group": "Pnma", "share_of_atoms": 0.5, "formation_energy_eV_per_atom": -1.494, "structure_is_by_analogy": true}], "energy_above_that_mixture_meV_per_atom": 23}, "notes_on_the_results": {"notes": ["Another structure of this formula, one from Alexandria in space group Cmmm, lies 8 meV per atom below the crystal. That structure has a formation energy of −1.292 eV per atom and 24.2 Å³ per atom, and is listed with 8 atoms in its primitive cell. On its own mesh of k-points, that structure's gap is zero in r²SCAN.", "No lower state came from starting with parallel spins. The first, coarse run had moments, which died in the relaxation."]}, "run_times": {"relaxation_and_ground_state": ["The learned potential PET-MAD, first guess at the structure, which DFT may not use (8 atoms): 13 s on 4 vCPUs (AMD EPYC).", "r²SCAN single point, 5 runs (8 atoms): from 13 s (160 k-points, light settings) to 28 s (450 k-points) on 4 vCPUs (AMD EPYC), summing to 1.7 min.", "r²SCAN relaxation, 2 runs (8 atoms, 192 k-points, spin-polarised, 4 steps): 19 to 32 s each on 16 vCPUs (AMD EPYC).", "r²SCAN single point with band energies (8 atoms, 224 k-points, bands at 222 k-points): 14 s on 16 vCPUs (AMD EPYC).", "r²SCAN single point with density of states (8 atoms, 108 k-points, 864-point k-mesh for the density of states): 11 s on 16 vCPUs (AMD EPYC).", "r²SCAN+SOC single point with density of states (8 atoms, 108 k-points, 864-point k-mesh for the density of states): 33 s on 16 vCPUs (AMD EPYC).", "Together these used 37 vCPU-minutes."]}}